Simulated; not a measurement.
{"formula": "KCu2RuBr8", "space_group": "P-1", "property": "band gap", "method": {"name": "HSE06, without phonons or spin–orbit coupling", "program": "dft", "known_error": "In our one test on a magnet of a 4d or 5d metal HSE06's gap was about 2 eV wider than the measured one, and in 44 magnetic insulators of 3d metals it missed by 0.7 eV on average."}, "notes": ["Whether the gap is direct is judged in the zone of the magnetic cell, which is twice as large as the crystal's primitive cell and folds its bands.", "The remaining notes are on the crystal's structure and ground state.", "r²SCAN binds monovalent Cu in halides too weakly against divalent Cu and the metal, by 0.3 to 0.5 eV for each Cu atom in our tests against measurement. So it makes the real CuCl, CuBr and CuI unstable, and halides with less Cu too stable.", "r²SCAN+rVV10 can choose the wrong magnetic order, or give one to a crystal that really has none."], "caution": "The crystal's structure or ground state is in some doubt; see the notes after the results.", "structure": {"cell": {"a": 6.295, "b": 6.767, "c": 8.524, "alpha": 70.73, "beta": 80.85, "gamma": 83.69}, "sites": [["K", "1a", 0, 0, 0], ["Cu", "2i", 0.4703, 0.5224, 0.81], ["Ru", "1g", 0, 0.5, 0.5], ["Br", "2i", 0.0806, 0.5074, 0.7796], ["Br", "2i", 0.1578, 0.839, 0.3664], ["Br", "2i", 0.3565, 0.3063, 0.4618], ["Br", "2i", 0.4949, 0.7774, 0.9503]], "relaxed_in": "r²SCAN+rVV10", "starting_structure": "a calculated one from the Alexandria database"}, "values": {"band_gap_eV": 0.84, "gap_type": "direct", "least_direct_gap_eV": 0.84}, "ground_state": {"method": "r²SCAN+rVV10", "program": "dft", "energy_above_hull_meV_per_atom": 44, "band_gap_eV": 0.12, "magnetic_order": "antiferromagnetic", "kind_of_order_is_decided_in_this_method": false}, "notes_on_the_results": {"notes": ["The remaining notes are on the crystal's structure and ground state.", "Started from a learned potential's guess instead, DFT relaxes the crystal into another form, with space group P-1 and 28.23 Å³ per atom, which is 5 meV per atom lower, and which the energy above the hull doesn't count.", "The ground state leaves out spin–orbit coupling, which is strong on Ru, and can change or remove the moments, and with them the order and any gap."]}, "run_times": {"this_property": ["HSE06 single point with band energies, 3 runs (24 atoms, 18 k-points, spin-polarised): from 99 s (bands at 14 k-points) to 3.1 min (bands at 6 k-points) on 32 vCPUs, summing to 7.0 min.", "PBEsol+U single point, 6 runs (24 atoms, 4 k-points, spin-polarised): 8 to 20 s each on 4 vCPUs (AMD EPYC), summing to 88 s.", "PBEsol+U search for the lowest filling of the orbitals (24 atoms, 4 k-points, spin-polarised, light settings): 80 s on 4 vCPUs (AMD EPYC).", "Together these used 3.9 vCPU-hours."]}}